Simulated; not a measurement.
{"material": "amorphous Ge₃₉Te₃₄S₂₇", "family": "infrared chalcogenide glasses", "design": {"base": "Ge", "second": "Te", "second_percent": 34, "third": "S", "third_percent": 27, "fourth": null, "fourth_percent": 0}, "nominal_atomic_percent": {"Ge": 39.0, "S": 27.0, "Te": 34.0}, "method": "One cell of this glass, which learned potentials quenched from the melt and DFT then relaxed. One cell's values scatter about the glass's. The melts were cooled under a load, which was chosen to bring six trial glasses near their measured densities. So fast a quench leaves more disorder than a real glass has, and the composition may really crystallise or unmix. VASP then calculated the cells in r²SCAN+rVV10 at one k-point, without spin. A cell counts as relaxed if no force is over 0.15 eV/Å. A learned potential proposes how the ions follow a strain or a field, and directions in which it slides are pinned. That can leave one cell's modulus a fifth too high. The moduli are Voigt's averages, an upper bound. Neighbours are counted within 0.4 Å of the sum of their covalent radii but not across four-membered rings, and their means are over the atoms. The mean bond length averages each kind of bond's median. The formation energy is from the elements' crystals and molecules, whose runs had their own cutoff and k-meshes, with no correction. The electrons' responses are plain r²SCAN's. The spectrum is of independent electrons on a finer mesh, with the empty bands raised by HSE06's shift. Tauc's line is fitted where α is 100,000 to 400,000 per cm. The index is at 1550 nm, from that spectrum alone. The index leaves out the defects' absorption, below the Tauc gap or under 0.25 eV in r²SCAN. A nearly gapless cell's index can be a fifth from the others'.", "check_against_measurements": {"summary": "Against measurements on chalcogenide films and glasses, this method's mean error, and its root-mean-square error in a change, were: density 3% low and 4% (32 cases, and 1 with no value); Young's modulus 14% low and 20% (32 cases); index 7% high and 11% (18 cases); dielectric constant κ 4% high and 24% (8 cases, and 2 with no value); Tauc gap 22% low and 29% (27 cases). Over amorphous materials of all sorts, they were 1% high and 2% for 50 bond lengths, and 1% high and 13% for 53 coordination numbers. Between like materials the Tauc gap did no better than predicting no change. There were too few cases to judge dielectric constant κ. No formation energy or thermal conductivity was compared.", "properties": {"density": {"bar": "met", "least_change_taken_as_resolved": "10%"}, "Young's modulus": {"bar": "missed, with an error in a change of 20%, against a bar of 13% and 44% for predicting no change", "least_change_taken_as_resolved": "22%"}, "refractive index": {"bar": "missed, with an error in a change of 11%, against a bar of 3.5% and 22% for predicting no change", "least_change_taken_as_resolved": "13%"}, "mean bond length": {"bar": "missed, with an error in a change of 2.7% among films, against a bar of 2% and 22% for predicting no change", "least_change_taken_as_resolved": "4%"}, "mean coordination number": {"bar": "missed, with an error in a change of 13% (15% among films), against a bar of 10% and 69% for predicting no change", "least_change_taken_as_resolved": "17%"}}, "failed": {"Tauc gap, between like materials": "an error in a change of 29%, against a bar of 9% and 24% for predicting no change"}}, "atoms_in_the_cell": {"Ge": 39, "S": 27, "Te": 34}, "density_g_per_cm3": 4.46, "youngs_modulus_gpa": 22.11, "mean_coordination": 2.78, "mean_bond_length_angstrom": 2.475, "formation_energy_ev_per_atom": -0.085, "static_dielectric_constant": 15.154, "refractive_index": 3.283, "tauc_gap_ev": 0.764, "bulk_modulus_gpa": 16.309, "shear_modulus_gpa": 8.677, "electronic_dielectric_constant": 9.783, "hse06_gap_between_levels_at_gamma_ev": 1.068, "failures": [], "structure_from_the_learned_potential": {"cubic_cell_side_angstrom": 14.389, "positions_angstrom": {"Ge": [[5.716, 6.244, 13.512], [4.564, 13.398, 13.003], [3.125, 14.357, 11.241], [3.903, 6.512, 10.758], [13.832, 3.58, 3.85], [12.405, 12.967, 0.754], [5.235, 9.013, 2.251], [3.76, 6.927, 6.335], [9.81, 12.519, 7.824], [9.631, 8.104, 10.477], [12.378, 10.128, 2.889], [1.38, 13.347, 14.246], [7.213, 6.02, 9.035], [7.498, 3.571, 0.472], [12.807, 0.854, 1.808], [6.735, 8.934, 4.312], [4.424, 3.078, 9.224], [9.677, 0.814, 0.155], [0.473, 4.394, 6.076], [8.151, 2.049, 8.119], [10.569, 2.017, 4.861], [3.704, 2.848, 5.383], [0.224, 10.562, 5.598], [11.958, 1.215, 6.941], [5.627, 14.179, 3.782], [12.05, 7.559, 14.151], [10.777, 10.776, 9.258], [3.003, 11.697, 3.768], [0.637, 5.379, 13.009], [3.981, 0.696, 2.201], [13.179, 11.99, 7.154], [7.892, 0.424, 3.074], [7.719, 6.915, 1.746], [0.332, 8.011, 5.283], [14.223, 3.865, 1.405], [12.744, 7.297, 3.964], [2.022, 7.385, 8.133], [10.44, 4.897, 7.335], [6.328, 13.582, 9.529]], "S": [[11.019, 11.472, 1.756], [9.088, 3.26, 6.251], [9.409, 0.03, 4.635], [8.563, 2.298, 13.339], [2.263, 11.441, 5.886], [11.286, 8.969, 4.45], [5.486, 3.992, 14.059], [10.874, 1.98, 1.638], [4.831, 0.708, 0.121], [3.39, 6.388, 12.891], [5.206, 11.977, 3.884], [13.985, 11.467, 3.633], [2.141, 5.725, 9.622], [13.366, 8.266, 1.933], [7.592, 7.385, 10.922], [13.434, 1.324, 3.899], [1.583, 5.03, 0.714], [12.962, 11.289, 9.27], [11.207, 12.179, 6.096], [14.29, 7.357, 7.387], [14.104, 11.744, 0.086], [5.525, 4.949, 10.404], [14.378, 1.767, 0.514], [1.859, 2.61, 6.595], [5.407, 6.78, 1.611], [8.713, 5.48, 0.382], [8.327, 13.749, 1.164]], "Te": [[3.173, 2.576, 11.662], [5.3, 0.895, 6.078], [6.109, 10.278, 0.181], [11.535, 4.961, 3.941], [2.226, 6.378, 4.314], [3.137, 11.366, 13.631], [13.453, 7.977, 10.627], [3.314, 3.156, 2.83], [5.221, 4.778, 6.373], [0.38, 2.439, 11.279], [7.395, 12.107, 6.969], [9.096, 4.098, 9.686], [0.502, 14.028, 11.391], [5.309, 9.007, 6.467], [0.153, 8.139, 13.147], [10.205, 8.575, 7.979], [8.372, 10.937, 4.487], [11.362, 6.283, 11.232], [10.332, 0.458, 8.98], [12.735, 3.501, 7.959], [2.68, 9.446, 2.51], [14.256, 14.317, 7.189], [1.818, 13.768, 2.762], [6.249, 1.638, 10.656], [8.07, 6.692, 4.27], [10.031, 10.357, 11.694], [8.607, 9.189, 0.872], [11.187, 13.804, 12.993], [2.199, 9.625, 9.395], [7.521, 2.996, 2.998], [6.791, 12.572, 12.001], [3.705, 13.282, 9.037], [4.758, 8.904, 10.18], [12.419, 4.845, 14.176]]}}, "structure_relaxed_by_dft": {"cubic_cell_side_angstrom": 14.41, "positions_angstrom": {"Ge": [[5.775, 6.296, 13.558], [4.553, 13.397, 12.949], [3.093, 14.387, 11.193], [3.931, 6.573, 10.815], [13.9, 3.537, 3.793], [12.455, 12.897, 0.733], [5.313, 9.073, 2.25], [3.809, 6.996, 6.371], [9.835, 12.596, 7.93], [9.555, 8.177, 10.593], [12.397, 10.141, 2.905], [1.421, 13.351, 14.253], [7.145, 6.135, 8.989], [7.549, 3.549, 0.445], [12.804, 0.721, 1.85], [6.817, 9.016, 4.327], [4.371, 3.194, 9.213], [9.725, 0.781, 0.118], [0.412, 4.441, 6.059], [8.123, 2.105, 8.085], [10.613, 2.037, 4.81], [3.7, 2.933, 5.362], [0.184, 10.548, 5.63], [11.967, 1.189, 6.905], [5.645, 14.192, 3.76], [11.95, 7.309, 14.09], [10.806, 10.85, 9.35], [3.011, 11.695, 3.832], [0.488, 5.142, 12.88], [3.98, 0.644, 2.175], [13.227, 11.997, 7.221], [7.926, 0.372, 3.051], [7.77, 6.9, 1.768], [0.213, 7.999, 5.326], [14.275, 3.702, 1.325], [12.676, 7.31, 3.962], [2.07, 7.464, 8.162], [10.471, 4.932, 7.249], [6.33, 13.722, 9.535]], "S": [[11.038, 11.417, 1.692], [9.123, 3.266, 6.22], [9.467, 0.019, 4.598], [8.615, 2.284, 13.325], [2.254, 11.368, 5.937], [11.225, 8.999, 4.432], [5.544, 4.023, 14.085], [10.908, 1.921, 1.631], [4.818, 0.68, 0.088], [3.461, 6.455, 12.961], [5.22, 11.998, 4.035], [13.931, 11.544, 3.708], [2.167, 5.801, 9.676], [13.429, 8.32, 2.015], [7.517, 7.44, 10.957], [13.433, 1.302, 3.937], [1.595, 4.802, 0.49], [13.007, 11.315, 9.345], [11.229, 12.188, 6.199], [14.343, 7.318, 7.451], [14.189, 11.701, 0.117], [5.544, 5.008, 10.429], [14.393, 1.575, 0.528], [1.899, 2.75, 6.652], [5.462, 6.8, 1.661], [8.793, 5.45, 0.419], [8.342, 13.744, 1.113]], "Te": [[3.229, 2.575, 11.671], [5.298, 0.977, 6.031], [6.123, 10.253, 0.093], [11.541, 4.939, 3.893], [2.195, 6.473, 4.395], [3.184, 11.327, 13.596], [13.429, 7.951, 10.637], [3.298, 3.115, 2.793], [5.276, 4.843, 6.316], [0.39, 2.58, 11.422], [7.401, 12.275, 7.075], [9.043, 4.218, 9.616], [0.496, 14.102, 11.444], [5.4, 9.057, 6.496], [0.077, 7.953, 13.164], [10.233, 8.614, 8.108], [8.384, 11.06, 4.544], [11.289, 6.329, 11.381], [10.34, 0.537, 9.0], [12.74, 3.478, 7.944], [2.738, 9.495, 2.498], [14.292, 14.332, 7.235], [1.824, 13.766, 2.837], [6.208, 1.738, 10.682], [8.175, 6.758, 4.299], [10.056, 10.42, 11.802], [8.623, 9.201, 0.911], [11.271, 13.81, 12.986], [2.12, 9.681, 9.499], [7.532, 2.954, 2.966], [6.803, 12.608, 11.943], [3.722, 13.393, 8.939], [4.723, 8.98, 10.146], [12.417, 4.571, 14.085]]}}, "run_times": ["melt and quench on a learned NEP in LAMMPS, and an anneal on PET-MAD-S 1.6, 6 runs (100 atoms): 951 to 1,048 s each on 4 vCPUs (AMD EPYC).", "r²SCAN+rVV10 relaxation in VASP, 6 runs (100 atoms): 575 to 2,766 s each on 16 vCPUs (AMD EPYC, Intel Xeon).", "r²SCAN response to a field in VASP, 3 runs (100 atoms): 2,961 to 6,468 s each on 16 vCPUs (AMD EPYC).", "r²SCAN+rVV10 force constants in VASP, 3 runs (100 atoms): 851 to 900 s each on 16 vCPUs (AMD EPYC).", "r²SCAN+rVV10 elastic constants in VASP, 6 runs (100 atoms): 983 to 1,604 s each on 16 vCPUs (AMD EPYC).", "HSE06 levels in VASP, 4 runs (100 atoms): 170 to 237 s each on 16 vCPUs (AMD EPYC).", "r²SCAN optical spectrum in VASP, 4 runs (100 atoms): 517 to 870 s each on 16 vCPUs (AMD EPYC, Intel Xeon).", "r²SCAN response to a field in VASP, with no result: 158 s on 16 vCPUs (AMD EPYC)."]}